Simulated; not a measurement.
{"formula": "Gd2ReB6", "space_group": "Pbam", "property": "orbital make-up of the electronic states", "method": {"name": "r²SCAN, with Löwdin's projections of the states", "program": "our DFT code", "known_error": "In our tests on 61 crystals, our DFT code and VASP agreed within 0.05 eV on a centre and 1 point on a share nine times in ten, but another choice of orbitals often changes a share by 10 to 60% of itself, and typically moves a centre by 0.1 eV, or by 0.3 for an early metal's d and 0.7 for a metal's p."}, "notes": ["Our DFT code projects the states on free atoms' orbitals, made orthogonal by Löwdin's method, and our own script averages over energy, so counts and shares are approximate.", "A shell's centre is the mean energy of the middle 80% of its filled states, over all its element's atoms, and its marks are the means around their 10% and 90% points. Its count includes its share of the bonds, so a formally empty shell has one too.", "r²SCAN puts Gd's filled 4f states about 3 eV too high, and its empty ones too low.", "Energies are from the Fermi level, and states are counted down to −12 eV, or −17 for Gd 5d and B 2p. A shell may have gaps between its marks, so its centre is a mean and needn't be a level. Weight in a distant band can pull a mark far out, and the centre too.", "Densities of states are of both spins, and are converged to about 5%, except beside narrow peaks and in dips. Those at the Fermi level are averaged over about 0.1 eV, so beside a steep edge they take in its tail.", "The rest of the states lies in shells that aren't named, such as most elements' outer s, or in no orbital, as between the atoms. Most metals' empty p shells aren't projected on, so their neighbours' counts and shares take in part of that weight.", "The d shell of Gd is wide enough to take in part of the neighbours' states, so its weight in the filled states and at the Fermi level can be too high.", "These states are calculated without spin–orbit coupling, which would split Gd 4f and Re 5d.", "The remaining notes are on the crystal's structure and ground state.", "r²SCAN can choose the wrong magnetic order in a metal."], "caution": "The crystal's structure or ground state is in some doubt; see the notes after the results.", "values": {"filled_shells": {"Gd 5d": {"electrons_per_atom": 2.1, "centre_eV": -3.42, "lower_mark_eV": -8.9, "upper_mark_eV": -0.7}, "Gd 4f": {"electrons_per_atom": 7.0, "centre_eV": -3.91, "lower_mark_eV": -4.4, "upper_mark_eV": -3.3}, "Re 5d": {"electrons_per_atom": 5.7, "centre_eV": -2.45, "lower_mark_eV": -6.5, "upper_mark_eV": -0.4}, "B 2p": {"electrons_per_atom": 2.4, "centre_eV": -3.73, "lower_mark_eV": -8.3, "upper_mark_eV": -1.1}}, "states_at_the_fermi_level_per_eV_per_atom": 0.23, "mean_states_per_eV_per_atom_in_ranges_from_the_fermi_level": {"−1.5 to 0 eV": 0.41, "−0.3 to 0 eV": 0.27, "0 to 0.3 eV": 0.15, "0 to 1.5 eV": 0.12}, "shares_at_the_fermi_level_percent": {"Re 5d": 42, "B 2p": 34, "Gd 5d": 16, "Gd 4f": 4, "the rest": 5}, "states_at_the_fermi_level_per_eV_per_atom_of_its_element": {"Gd 5d": 0.17, "Gd 4f": 0.036, "Re 5d": 0.86, "B 2p": 0.12}}, "structure": {"cell": {"a": 9.222, "b": 11.602, "c": 3.714}, "sites": [["Gd", "4g", 0.0574, 0.1301, 0], ["Gd", "4g", 0.1757, 0.414, 0], ["Re", "4g", 0.1384, 0.6792, 0], ["B", "4h", 0.0162, 0.2882, 0.5], ["B", "4h", 0.0536, 0.5677, 0.5], ["B", "4h", 0.1014, 0.9716, 0.5], ["B", "4h", 0.1311, 0.8134, 0.5], ["B", "4h", 0.2094, 0.2343, 0.5], ["B", "4h", 0.2476, 0.5822, 0.5]], "relaxed_in": "r²SCAN", "starting_structure": "a calculated one from the Open Quantum Materials Database"}, "ground_state": {"method": "r²SCAN", "program": "our DFT code", "energy_above_hull_meV_per_atom": 0, "magnetic_order": "ferromagnetic", "kind_of_order_is_decided_in_this_method": false}, "notes_on_the_results": {"notes": ["Within 1.5 eV of the Fermi level the density of states, per eV and atom and averaged over about 0.1 eV, is highest (0.57) at the lower end of that range. Within 1.5 eV of the Fermi level it is lowest (0.075) at +0.85 eV.", "The remaining notes are on the crystal's structure and ground state.", "The magnetic order is undecided, since the lowest states are too close to rank with confidence."]}, "run_times": {"this_property": ["Our DFT code, r²SCAN single point with density of states (36 atoms, 120 k-points, 756-point k-mesh for the density of states, spin-polarised): 4.2 min on 16 vCPUs (AMD EPYC)."]}}